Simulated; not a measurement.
{"material": "amorphous Si₇₃Mg₂₇ oxynitride with 69% N", "nominal_atomic_percent": {"Mg": 11.81, "N": 38.82, "O": 17.44, "Si": 31.93}, "how_its_cells_were_made": "The learned potential PET-MAD-S 1.6 cooled 6 melts of about 101 atoms (starting temperature 3800 to 4300 K) at 84 to 95 K/ps, with its pressure corrected to DFT's, to 45% of their starting temperature, and then to 300 K in a few ps. VASP, in r²SCAN+rVV10 without spin, then relaxed each glass's atoms and volume at 0 K. Springs kept the hot anions from pairing. So fast a quench leaves more disorder than a real glass has, and the composition may really crystallise or unmix.", "cells": 6, "density": {"method": "The volume that VASP's r²SCAN+rVV10 gave after the learned potential's quench.", "known_error": "It was 4% from the measured density (root mean square) in 45 oxide glasses and dense films.", "g_per_cm3": 2.92}, "thermal_conductivity": {"method": "Calculated by the harmonic theory of Allen and Feldman, in r²SCAN+rVV10 without spin, by our plane-wave PAW DFT code. That relaxed each cell's atoms again at its volume, to 0.003 eV/Å, and found its force constants by perturbation theory, at 500 eV and Γ. They were interpolated to 4×4×4 wavevectors, with the long-ranged forces of the Born charges. A mode's diffusivity sums its couplings to the others by the heat flux, and we gave that sum's delta function a Gaussian's standard deviation of 1.5 to 1.6 meV, which is four spacings of the lower half of the modes. The modes have Bose–Einstein statistics, and the structure is frozen at every temperature. Anharmonicity, the long free paths of sound waves, any electrons' heat and a film's interfaces are left out.", "known_error": "It usually reads low, and it failed its check on films. For about 55 bulk oxide glasses at room temperature, it gave a median 0.8 of the measured value, and 0.65 to 1.1 for eight in ten. About a quarter of those were measured as diffusivities, which we multiplied by our own heat capacities. For 19 oxide and nitride films the median was 0.8 too, but that range was 0.5 to 1.6, and it predicted the changes between one laboratory's films no better than assuming none. In–Zn and In–Ga–Zn oxides read 0.45 to 0.75, and no oxide of Hf or Zr could be checked. Other temperatures are nearly unchecked, and the cold values can be much lower still, as Si₃N₄'s was at 100 K.", "numerical_tests": "In tests on three to fourteen oxide cells each, other k-points, a higher cutoff or HSE06 moved the value at 300 K by under 2%. Twice the atoms moved Al₂O₃'s by 2%, and SiO₂'s by −1 ± 8%. VASP's force constants, with our own sum, agreed within 3% in two cells.", "cautions": ["Some of these results are doubtful; see the notes after them."], "at_300_k_w_per_m_k": 1.27, "its_standard_error_over_the_cells": 0.03, "by_cell_at_300_k_w_per_m_k": {"1": 1.21, "2": 1.27, "3": 1.33, "4": 1.15, "5": 1.28, "6": 1.36}, "thermal_diffusivity_at_300_k_mm2_per_s": 0.583, "by_temperature_w_per_m_k": {"100 K": 0.498, "150 K": 0.782, "200 K": 0.995, "250 K": 1.15, "300 K": 1.27, "400 K": 1.42, "500 K": 1.51, "600 K": 1.57}, "notes_on_the_results": {"cautions": ["In cells 1, 2, 3 and 6, halving or doubling the Gaussian changes the value at 100 K by 11 to 15%."]}}, "minimum_thermal_conductivity": {"method": "Cahill and Pohl's formula, for comparison, with the speeds of sound from Voigt's averages of VASP's r²SCAN+rVV10 elastic constants. For those a learned potential proposed how the ions follow a strain.", "known_error": "For about 75 oxides and nitrides, the value at 300 K was a median 1.0 times the measured one, and 0.7 to 1.6 for eight in ten. Such cells' Young's moduli average about a fifth under the measured ones, so the speeds are probably a tenth low.", "longitudinal_and_transverse_speeds_km_per_s": [8.7, 5.0], "at_300_k_w_per_m_k": 1.5, "at_high_temperature_w_per_m_k": 2.1}, "thermodynamics": {"method": "Our harmonic sums over the same r²SCAN+rVV10 modes of our DFT code, at constant volume.", "known_error": "They weren't checked against measurements. They leave out anharmonicity, expansion, the glass transition and the configurational entropy.", "heat_capacity_j_per_g_k": {"100 K": 0.211, "150 K": 0.375, "200 K": 0.52, "250 K": 0.642, "300 K": 0.744, "400 K": 0.892, "500 K": 0.989, "600 K": 1.05}, "vibrational_entropy_at_300_k_j_per_k_and_mole_of_atoms": 12.2, "zero_point_energy_mev_per_atom": 102.0}, "vibrations": {"method": "Our sums over the same harmonic r²SCAN+rVV10 modes and Allen–Feldman diffusivities of our DFT code, with the cells pooled. A participation ratio is 1 where all atoms share a mode's energy equally.", "known_error": "They weren't checked against measurements. In four cells of various glasses, VASP's wavenumbers agreed within about 5 cm⁻¹ (root mean square). So small a cell describes the lowest band poorly, and overstates a localised mode's participation ratio.", "columns": ["per cent of the modes", "their mean diffusivity in mm²/s", "per cent of the conductivity at 300 K", "their mean participation ratio at Γ", "per cent of the infrared intensity at Γ, by the Born charges of every cell"], "by_wavenumber_per_cm": {"0 to 100": [2.0, 1.497, 8.5, 0.15, 0.4], "100 to 200": [9.9, 0.803, 21.7, 0.36, 1.6], "200 to 300": [13.3, 0.701, 23.8, 0.43, 2.4], "300 to 400": [13.8, 0.618, 19.5, 0.48, 4.4], "400 to 500": [12.5, 0.505, 12.5, 0.48, 8.0], "500 to 600": [9.6, 0.386, 6.2, 0.41, 8.3], "600 to 700": [7.4, 0.283, 2.8, 0.32, 7.3], "700 to 800": [7.7, 0.213, 1.8, 0.27, 13.4], "800 to 900": [7.4, 0.216, 1.3, 0.22, 20.3], "900 to 1000": [6.8, 0.229, 1.0, 0.18, 15.9], "1000 to 1100": [5.4, 0.248, 0.6, 0.14, 10.4], "1100 to 1200": [3.0, 0.181, 0.2, 0.06, 4.6], "1200 to 1300": [1.0, 0.089, 0.0, 0.04, 2.5], "1300 to 1400": [0.3, 0.047, 0.0, 0.02, 0.6]}}, "dielectric_response": {"method": "Perturbation theory in r²SCAN+rVV10 by our DFT code, on a shifted 2×2×2 mesh, with the ions' part from the harmonic modes at Γ. One soft mode can dominate that part in a cell, so these are medians over every cell.", "known_error": "These weren't themselves checked against measurements. In 356 oxide cells both constants were a median 2% above those of a method in VASP, whose static constant erred by about 25% against measured oxides. That one was 1.6 to 1.8 times too high for five of nine films with much La or Zr, and only 0.4 to 0.6 of the four highest measured constants, those of Nb₂O₅, SrTa₂O₆, LaLuO₃ and a bismuth borate.", "electronic_dielectric_constant": 3.56, "static_dielectric_constant": 9.37, "mean_born_charges_e": {"Mg": 2.08, "N": -2.32, "O": -2.01, "Si": 3.15}}, "run_times": ["r²SCAN+rVV10 relaxation, perturbation theory with a field and Allen–Feldman sums in our DFT code, 6 runs (98 to 103 atoms): 286 to 433 s each on 16 vCPUs (AMD EPYC)."]}